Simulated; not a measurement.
{"formula": "SbBO4", "space_group": "I4_1/amd", "property": "spin–orbit splittings at the band edges", "method": {"name": "r²SCAN with spin–orbit coupling", "program": "dft", "known_error": "In our tests on 11 semiconductors with no atom heavier than tellurium, r²SCAN's split-off energies were typically 5% under the measured ones (in Carrier and Wei, arXiv:cond-mat/0403409), while its gaps are usually too narrow, and its spin splittings have had only one test against measurement (Sakano et al., arXiv:1205.3005)."}, "notes": ["The bands, and so the gap, were made self-consistent with spin–orbit coupling, with no atom moved.", "The crystal has an inversion, which with time reversal keeps every level twofold, so no band's spins are split.", "Coordinates of k are in the reciprocal axes of the conventional cell.", "The remaining notes are on the crystal's structure and ground state.", "The gap in r²SCAN is typically 20 to 30% too narrow, by our tests."], "values": {"r²SCAN_gap_without_the_coupling_eV": 2.4, "r²SCAN_gap_with_the_coupling_eV": 2.41, "valence_top_at": "near k = (0, 0, 0.23)", "conduction_bottom_at": "Γ", "valence_spin_splitting_meV": 0, "valence_spin_splitting_coefficient_α_eV_Å": 0, "conduction_spin_splitting_meV": 0, "conduction_spin_splitting_coefficient_α_eV_Å": 0}, "structure": {"origin_choice": 2, "cell": {"a": 6.235, "c": 5.546}, "sites": [["Sb", "4a", 0, 0.75, 0.125], ["B", "4b", 0, 0.25, 0.375], ["O", "16h", 0, 0.0735, 0.1973]], "relaxed_in": "r²SCAN", "starting_structure": "a calculated one from the Open Quantum Materials Database"}, "ground_state": {"method": "r²SCAN", "program": "dft", "energy_above_hull_meV_per_atom": 91, "magnetic_order": "none"}, "notes_on_the_results": {"notes": ["Without the coupling, neither edge is a threefold level that lies clear of the other bands, so no split-off energy is given."]}, "run_times": {"this_property": ["r²SCAN+SOC single point with band energies (12 atoms, 5×5×5 k-mesh, with a search for the band edges over many further k-points): 8 s on 16 vCPUs (Intel Xeon)."]}}